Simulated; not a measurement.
{"formula": "Si3As4", "space_group": "P-43m", "property": "band gap under pressure", "method": {"name": "r²SCAN, from cells of slightly less and more volume with the shape and atoms relaxed, at 0 K", "program": "dft", "known_error": "In our tests of r²SCAN on nine mostly stiff crystals without moments, the gap's dE/d ln V was on average 1.0 eV from the measured one and its dE/dP 7 meV per GPa, though a soft crystal's error per GPa can be many times that."}, "values": {"gap_slope_with_pressure_meV_per_GPa": -36.4, "gap_slope_with_log_volume_eV": 2.4, "least_direct_gap_slope_with_log_volume_eV": 1.69, "hydrostatic_bulk_modulus_GPa": 65.9}, "structure": {"cell": {"a": 5.328}, "sites": [["Si", "3c", 0, 0.5, 0.5], ["As", "4e", 0.224, 0.224, 0.224]], "relaxed_in": "r²SCAN", "starting_structure": "a calculated one from the Materials Project"}, "ground_state": {"method": "r²SCAN", "program": "dft", "energy_above_hull_meV_per_atom": 68, "band_gap_eV": 0.68, "magnetic_order": "none"}, "notes_on_the_results": {"notes": ["With 2% less and more volume (steps of 0.02 in ln V), and the shape and atoms relaxed, the pressure changes by +1.37 and −1.26 GPa, which is a bulk modulus of 65.9 GPa.", "The r²SCAN gap changes by −49 meV when squeezed and by +47 meV when stretched, so dE/d ln V is 2.40 eV and dE/dP is −36.4 meV per GPa.", "The least direct gap changes by −34 meV when squeezed and by +34 meV when stretched, so its dE/d ln V is 1.69 eV and its dE/dP is −25.7 meV per GPa.", "The remaining notes are on the crystal's structure and ground state.", "At its size, the gap in r²SCAN is typically 20 to 40% too narrow, by our tests, and can be under half the real one."]}, "run_times": {"this_property": ["r²SCAN relaxation in a fixed cell, 3 runs (7 atoms, 256 k-points): from 13 s (2 steps) to 18 s (3 steps) on 4 vCPUs (Intel Xeon), summing to 47 s.", "r²SCAN single point with band energies, 3 runs (7 atoms, bands at 16 k-points): from 7 s (128 k-points) to 8 s (256 k-points) on 4 vCPUs (Intel Xeon), summing to 22 s.", "Together these used 4.6 vCPU-minutes."]}}